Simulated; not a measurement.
{"formula": "Pd2Cu3Au3", "space_group": "Immm", "property": "Bader charges", "method": {"name": "r²SCAN, with Bader's analysis of the density", "program": "our DFT code", "known_error": "In our tests on over 100 crystals, our DFT code's and VASP's mean charges of an element differed by 0.01 e in the median, and by about 0.3 e at most, in perchlorates, where our DFT code's match a calculation with all the electrons."}, "notes": ["A Bader charge is not an oxidation state: in a salt it's usually smaller, and in an alloy it also counts how the atoms share the space.", "Our own script averages the atoms' charges, and gives any maximum of the density on a bond between two like atoms of a non-metal or metalloid to those atoms.", "Electrons between the atoms, as in an electride, count as an atom's unless the density has a maximum there.", "The values leave out spin–orbit coupling."], "structure": {"cell": {"a": 3.741, "b": 3.985, "c": 15.75}, "sites": [["Pd", "4i", 0, 0, 0.2526], ["Cu", "2a", 0, 0, 0], ["Cu", "4j", 0.5, 0, 0.3726], ["Au", "2c", 0.5, 0.5, 0], ["Au", "4j", 0.5, 0, 0.1232]], "relaxed_in": "r²SCAN", "starting_structure": "a calculated one from the Alexandria database"}, "values": {"mean_charges_e": {"Pd": -0.08, "Cu": 0.36, "Au": -0.3}, "mean_basin_volumes_Å3": {"Pd": 15.2, "Cu": 11.2, "Au": 17.8}}, "ground_state": {"method": "r²SCAN", "program": "our DFT code", "energy_above_hull_meV_per_atom": 40, "magnetic_order": "none"}, "run_times": {"this_property": ["Our DFT code, r²SCAN single point with Bader charges (8 atoms, 800 k-points): 36 s on 4 vCPUs (AMD EPYC)."]}}